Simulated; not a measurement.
{"formula": "YZrF7", "space_group": "P2_1", "property": "Seebeck coefficient against doping and temperature", "of": {"carriers": "electrons"}, "method": {"name": "Boltzmann equation at a constant relaxation time, on HSE06's bands with spin–orbit coupling, as our own script fitted them to its levels and r²SCAN's", "program": "The DFT code and BoltzTraP2 26.3.1", "known_error": "In our only tests with gaps over 1 eV in r²SCAN, on three oxides and TiCoSb, whose gaps reach 2.2 eV, it fell short of all 14 measured coefficients, typically by a third. Our checks add no k-points between the lines that a note describes, so a value can occasionally be off by several times what they show, above all where many bands cross near an edge, as in a supercell."}, "notes": ["Each mass is that of one parabolic band with as many electrons and the same conductivity or Seebeck coefficient.", "While one sign of carrier conducts, the coefficient depends on how the relaxation time changes with energy, and not on its length. The second set of values has scattering in proportion to the density of states, which in doped crystals missed measurements by more, nearly always falling short, and sometimes had the wrong sign.", "Doping only moves the Fermi level in the static crystal's bands, which is crude at 10²¹ per cm³. Phonon drag and polarons are left out, and whether the crystal can be so doped or so heated isn't calculated.", "The remaining notes are on the crystal's structure and ground state.", "The gap of a halide in r²SCAN is typically 25 to 35% too narrow, by our tests."], "caution": "Some of these results are doubtful; see the notes after them.", "structure": {"cell": {"a": 6.038, "b": 5.767, "c": 8.218, "beta": 103.09}, "sites": [["Y", "2a", 0.1521, 0, 0.1869], ["Zr", "2a", 0.316, 0.9925, 0.7258], ["F", "2a", 0.0378, 0.2933, 0.0179], ["F", "2a", 0.0686, 0.2314, 0.7087], ["F", "2a", 0.1004, 0.721, 0.7095], ["F", "2a", 0.2657, -0.0017, 0.4759], ["F", "2a", 0.3626, 0.9909, 0.9755], ["F", "2a", 0.4375, 0.2535, 0.265], ["F", "2a", 0.4311, 0.7294, 0.2541]], "relaxed_in": "r²SCAN", "starting_structure": "a calculated one from the Materials Project"}, "values": {"net_doping_per_cm3": [1e+18, 1e+19, 1e+20, 1e+21], "seebeck_coefficient_microvolt_per_K": {"300 K": [-674, -476, -282, -106], "600 K": [-753, -554, -357, -163], "900 K": [-797, -599, -401, -203]}, "seebeck_coefficient_with_scattering_by_density_of_states_microvolt_per_K": {"300 K": [-612, -414, -221, -60], "600 K": [-704, -505, -308, -116], "900 K": [-757, -558, -360, -163]}, "seebeck_coefficient_by_axis_microvolt_per_K": {"best conducting": {"300 K": [-676, -478, -283, -107], "600 K": [-754, -555, -358, -164], "900 K": [-798, -599, -401, -204]}, "second": {"300 K": [-676, -478, -284, -106], "600 K": [-752, -554, -356, -161], "900 K": [-795, -597, -399, -201]}, "third": {"300 K": [-608, -410, -215, -46], "600 K": [-742, -544, -349, -186], "900 K": [-841, -643, -446, -263]}}, "conductivity_over_relaxation_time_1e18_per_ohm_m_s": {"300 K": [0.0084, 0.083, 0.82, 6.7], "600 K": [0.0049, 0.049, 0.48, 4.1], "900 K": [0.0028, 0.028, 0.28, 2.4]}, "conductivity_over_relaxation_time_by_axis_1e18_per_ohm_m_s": {"best conducting": {"300 K": [0.013, 0.13, 1.2, 10], "600 K": [0.0075, 0.075, 0.74, 6.2], "900 K": [0.0043, 0.043, 0.42, 3.7]}, "second": {"300 K": [0.012, 0.12, 1.2, 9.7], "600 K": [0.007, 0.07, 0.69, 5.8], "900 K": [0.004, 0.04, 0.39, 3.4]}, "third": {"300 K": [0.00062, 0.0061, 0.055, 0.24], "600 K": [0.00025, 0.0025, 0.024, 0.18], "900 K": [0.00015, 0.0015, 0.015, 0.14]}}, "fermi_level_above_the_conduction_band_bottom_eV": {"300 K": [-0.14, -0.08, -0.02, 0.07], "600 K": [-0.35, -0.23, -0.11, 0.02], "900 K": [-0.59, -0.42, -0.24, -0.05]}, "conductivity_mass_in_electron_masses": {"300 K": [3.4, 3.4, 3.5, 4.2], "600 K": [5.7, 5.7, 5.8, 6.9], "900 K": [10, 10, 10, 12]}, "seebeck_mass_in_electron_masses": {"300 K": [4.1, 4.1, 4.1, 3.9], "600 K": [3.7, 3.7, 3.7, 3.4], "900 K": [3.5, 3.5, 3.5, 3.3]}, "highest_power_factor_over_relaxation_time_1e10_W_per_m_K2_s": {"300 K": 9.1, "600 K": 11, "900 K": 10}, "doping_at_that_power_factor_per_cm3": {"300 K": 4e+20, "600 K": 7e+20, "900 K": 1e+21}, "seebeck_coefficient_at_that_power_factor_microvolt_per_K": {"300 K": -164, "600 K": -191, "900 K": -203}, "gap_of_these_bands_eV": 8.41}, "ground_state": {"method": "r²SCAN", "program": "dft", "energy_above_hull_meV_per_atom": 19, "magnetic_order": "none"}, "notes_on_the_results": {"notes": ["The bands are r²SCAN's, corrected by a fit to HSE06's own levels at 36 k-points. Near the edges the fit misses a point that is left out of it by about 1 meV, on average.", "The bands have a gap of 8.41 eV, against a gap of 6.87 eV in r²SCAN with spin–orbit coupling.", "Within 0.3 eV of their bottom, the conduction bands have minima at Γ (one valley), at the zone-boundary point k = (0, 0, 0.5) (one valley, 0.04 eV higher), at a point near k = (0.27, 0, −0.15) (one valley, in one spin–orbit branch, 0.22 eV higher), at the zone-boundary point k = (0, 0, 0.5) (one valley, in one spin–orbit branch, 0.24 eV higher) and further off at other points. Here k is in the reciprocal axes of the conventional cell. Valleys with a barrier of under 15 meV between them count as one. Where the coupling parts the spins, a valley that is named for a point may lie beside it. Where two bands cross, the interpolation can make the crossing look like a valley.", "The sums count the calculated bands' states within 1.2 eV of the band edges, with BoltzTraP2's limit on the Fermi function's argument (fd._FD_XMAX) set to 60. For the second set, our script finds the mean squared velocity at each energy in bins of 0.005 meV, on up to eight randomly shifted k-meshes.", "BoltzTraP2 interpolated the bands from 200 k-points that symmetry leaves distinct, and misses further points near the edges by about 1 meV. The crystal's lattice planes lie up to 8.0 Å apart, so each k-point near a band edge was put on a line of 16 across the zone, at right angles to those planes. As a check, the sums were repeated with lines of half as many, and with a Fourier series that is smoother from one line to the next, each time with other random shifts. That changes the given tables of Seebeck coefficients and conductivities by 4% or less, with a coefficient's size taken as at least 86 μV/K and at most 500.", "The values without an axis are for grains of all orientations side by side. In so low a symmetry the axes are the conductivity's principal ones, which are found anew at each doping and temperature. It can conduct under 5% as well along the third as it does at best, so the coefficient there is of little use.", "The highest power factor is sought among the dopings of 10¹⁷ to 10²¹ per cm³ that give the coefficient the carriers' own sign, and leave the Fermi level within 0.5 eV of the gap. At 900 K it is still rising at one of those limits.", "The remaining notes are on the crystal's structure and ground state.", "Another structure of this formula, one built by analogy in space group P2_1/c, lies 5 meV per atom below the crystal."]}, "run_times": {"this_property": ["r²SCAN+SOC single point with band energies, 4 runs (18 atoms, 36 k-points): from 11 s (bands at 4 k-points) to 47 s (bands at 49 k-points) on 16 vCPUs, summing to 1.7 min.", "Gaussian-process model of a hybrid's correction to the bands, 3 runs: 2 s each on 4 vCPUs (AMD EPYC), summing to 6 s.", "HSE06+SOC single point with band energies, 2 runs (18 atoms, 12 k-points, light settings): 1.7 min (bands at 12 k-points) and 3.3 min (bands at 18 k-points) on 16 vCPUs (AMD EPYC).", "r²SCAN+SOC single point with band energies, 2 runs (18 atoms, 36 k-points, bands at 71 k-points): 2.9 to 3.1 min each on 16 vCPUs (Intel Xeon).", "BoltzTraP2, band interpolation and Boltzmann transport, 3 runs (18 atoms, 44 bands): from 1.7 min (104 irreducible k-points) to 1.8 min (200 irreducible k-points) on 4 vCPUs (AMD EPYC), summing to 5.3 min.", "BoltzTraP2, band interpolation and search for valleys (18 atoms, 44 bands, 64 irreducible k-points): 4 s on 4 vCPUs (AMD EPYC).", "Together these used 3.7 vCPU-hours."]}}